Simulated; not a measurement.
{"property": "migration barrier of a dopant or an impurity", "host": "Ag", "host_structure": "fcc", "guest": "Cu", "defect": "Cu on a site of Ag, paired with a vacancy of Ag", "definition": "The highest point of the lowest path that was found on which the guest can travel without end in at least one direction, counted from the defect's lowest form (a form is a relaxed local minimum). As for diffusion in equilibrium, the path needn't pass through that form, though a guest that starts there has to get out of it first. Only paths on which the vacancy stays within 4.2 Å of the guest's site count, so the path has any way that the vacancy needs round the guest as well as their exchange. It leaves out the energy to form the vacancy.", "method": "Plane-wave PAW DFT in our DFT code, on the host's r²SCAN lattice, with the supercell fixed and all atoms free. Forms were relaxed from many starts and joined by climbing-image elastic bands, in r²SCAN at 420 eV, in 108 sites with 2×2×2 k-points. In all it took 7 relaxations and 9 bands in r²SCAN. r²SCAN's barrier is from single points on the deciding structures, at 520 eV with 4×4×4 k-points. It has no spin polarisation. There is no zero-point, thermal, spin–orbit or added dispersion term.", "known_errors": "r²SCAN missed 10 measured activation energies of solutes in Cu and Al by 0.23 eV on average (at worst 0.56 too low). No other host was checked. The search can miss a lower form or path. A second one, with other random starts and twice the effort, moved 3 of 97 barriers by over 0.1 eV. VASP, on the same structures, came within 0.02 eV of 18 r²SCAN barriers of closed-shell defects in hosts with a gap, on average, and 0.11 at worst.", "migration_barrier_eV": {"r2SCAN": 0.62}, "r2SCAN_barrier_is_for_travel": "in all three dimensions", "highest_hop_in_which_the_guest_moves": {"top_over_the_lowest_form_eV": {"r2SCAN": 0.62}, "top_over_its_own_lower_end_in_r2SCAN_as_relaxed_eV": 0.54}, "diffusion_by_thermal_vacancies": {"about": "The activation energy is the formation energy, less the binding (positive if they attract), plus the migration barrier, all in r²SCAN.", "r2SCAN_vacancy_formation_eV": 0.86, "r2SCAN_binding_of_the_lowest_pair_eV": 0.02, "r2SCAN_activation_energy_eV": 1.47}, "directions": {"about": "These are r²SCAN's as relaxed, and those by extent count from form A. Directions and planes are in the conventional cell, and stand for their equivalents, which together may span more dimensions than one path does. All but the lowest had a lighter search, and so are upper bounds.", "r2SCAN_barriers_by_extent_of_travel_eV": {"in all three dimensions": 0.58}}, "path": {"about": "Structures and energies here are r²SCAN's as relaxed, before the final single points, and energies count from form A. A letter stands for all of a form's copies by symmetry, and a hop may be taken either way. Up to five of the lowest forms are listed, with those on the path. Other atoms than those named may lie well off their sites.", "forms": {"A": {"r2SCAN_energy_eV": 0.0, "is": "Cu on a site of Ag, with a site of Ag empty 4.1 Å from its own. Nearest to the guest are 12 Ag at 2.84 to 2.87 Å."}, "B": {"r2SCAN_energy_eV": 0.04, "is": "Cu on a site of Ag, with a site of Ag empty 2.9 Å from its own. Nearest to the guest are 11 Ag at 2.82 to 2.86 Å."}}, "hops": [{"hop": 1, "between": ["B", "B"], "largest_moves": "Cu by 3.0 Å", "r2SCAN_energies_along_it_eV": [0.04, 0.16, 0.39, 0.58, 0.56, 0.39, 0.16, 0.04], "is_the_highest": true}, {"hop": 2, "between": ["B", "B"], "largest_moves": "Ag by 2.7 Å", "r2SCAN_energies_along_it_eV": [0.04, 0.12, 0.3, 0.45, 0.44, 0.3, 0.12, 0.04]}], "a_sequence_of_hops_that_repeats": [1, 2], "at_the_highest_saddle": "Nearest to the guest are 4 Ag at 2.57 Å and 4 Ag at 3.09 to 3.10 Å.", "r2SCAN_top_of_the_lowest_path_found_that_passes_through_A_as_relaxed_eV": 0.65}, "r2SCAN_as_relaxed_by_sites_in_the_supercell_eV": {"108": 0.58}, "structures": {"about": "The cells are the host's r²SCAN ones. The atoms are those within 4.5 Å of the guest, in Å from it, as r²SCAN relaxed them. The saddle needn't lie beside the lowest form.", "space_group": "Fm-3m (225)", "conventional_cell_ang": [[4.104, 0.0, 0.0], [0.0, 4.104, 0.0], [0.0, 0.0, 4.104]], "supercell_ang": [[0.0, -12.311, 0.0], [-12.311, 0.0, 0.0], [0.0, 0.0, -12.311]], "lowest_form": ["Cu 0.00 0.00 0.00", "Ag -2.02 0.00 1.99", "Ag -2.02 0.00 -1.99", "Ag -2.02 -1.99 0.00", "Ag -2.02 2.00 0.00", "Ag 0.01 -2.01 -2.01", "Ag 0.01 -2.01 2.01", "Ag 0.01 2.01 -2.01", "Ag 0.01 2.01 2.01", "Ag 2.04 0.00 -2.02", "Ag 2.04 0.00 2.02", "Ag 2.04 -2.02 0.00", "Ag 2.04 2.02 0.00", "Ag 0.02 0.00 -4.11", "Ag 0.02 -4.11 0.00", "Ag 0.02 0.00 4.11", "Ag 0.02 4.11 0.00", "Ag 4.14 0.00 0.00"], "highest_saddle": ["Cu 0.00 0.00 0.00", "Ag 1.02 1.02 2.13", "Ag 1.02 1.02 -2.13", "Ag -1.02 -1.02 -2.13", "Ag -1.02 -1.02 2.13", "Ag 0.94 2.94 0.00", "Ag 2.95 0.93 0.00", "Ag -0.94 -2.96 0.00", "Ag -2.95 -0.94 0.00", "Ag -1.03 3.04 2.05", "Ag -1.03 3.04 -2.05", "Ag 3.04 -1.03 2.05", "Ag 3.04 -1.03 -2.05", "Ag -3.05 1.02 2.05", "Ag -3.05 1.02 -2.05", "Ag 1.03 -3.05 2.05", "Ag 1.03 -3.05 -2.05", "Ag -3.04 3.04 0.00", "Ag 3.04 -3.05 0.00", "Ag -1.04 1.03 -4.14", "Ag -1.04 1.03 4.14", "Ag 1.03 -1.04 -4.14", "Ag 1.03 -1.04 4.14"]}, "warnings_in_any_run_including_those_set_aside": {"cutoff_below_recommended": "The cutoff of 420 eV is below the recommended 500 eV."}, "run_times": ["a stretch of the search, which is many r²SCAN relaxations and elastic bands, in our DFT code (107 atoms): 4,602 s on 32 vCPUs (AMD EPYC).", "r²SCAN single point, at the higher cutoff and on the finer mesh, in our DFT code, 4 runs (107 atoms): 406 to 428 s each on 16 vCPUs (AMD EPYC).", "r²SCAN relaxation and single point of a cell without the pair, in our DFT code, 3 runs (107 to 108 atoms): 594 to 625 s each on 16 vCPUs (AMD EPYC)."]}